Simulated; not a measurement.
{"formula": "Ba2InSbO6", "space_group": "Fm-3m", "property": "point defect", "of": {"defect": "W on Sb's site"}, "method": {"name": "HSE06 supercell at one k-point, with the atoms held where r²SCAN left them after a search in PBEsol, and corrected for its size", "program": "VASP 6.6.1, with our DFT code for the band gap and the permittivities, and pydefect 0.10.1 for the correction", "known_error": "Twenty donors' levels were 0.13 eV from measured ones on average, but the eight deeper than 0.1 eV were 0.3 off and the worst 1.2."}, "notes": ["Charges from +1 to −1 were calculated, in a supercell of 60 atoms whose images lie 10.2 Å apart. There, at one mean-value k-point, away from Γ, VASP relaxed nine defect structures with PBEsol, and then, with r²SCAN, the best at each charge that the defect held. A relaxation stops, often at its first step in the second functional, once it is predicted to gain under 4 meV more in the first or 8 meV in the second, and that gain is counted. One that runs out of steps may have up to 50 meV left. The size correction (after Kumagai and Oba) uses a static permittivity of 18.2.", "Only the nearest neighbours are listed, so longer bonds may be left out.", "The remaining notes are on the crystal's structure and ground state.", "The gap of an oxide of Zn, Cd, In or tetravalent Sn in r²SCAN is often half the real one."], "caution": "Some of these results are doubtful; see the notes after them.", "values": {"host_band_gap_eV": 2.62, "stable_charges": [1, 0], "transition_levels": [{"charges": "+1/0", "above_valence_band_eV": 2.62, "below_conduction_band_eV": 0.0, "kind": "shallow donor"}]}, "structure": {"cell": {"a": 8.291}, "sites": [["Ba", "8c", 0.25, 0.25, 0.25], ["In", "4a", 0, 0, 0], ["Sb", "4b", 0.5, 0.5, 0.5], ["O", "24e", 0.26, 0, 0]], "relaxed_in": "r²SCAN", "starting_structure": "a calculated one from the Materials Cloud three-dimensional crystals database, as copied in the data set Massive Atomic Diversity"}, "ground_state": {"method": "r²SCAN", "program": "our DFT code", "energy_above_hull_meV_per_atom": 0, "magnetic_order": "none"}, "notes_on_the_results": {"notes": ["VASP then ran HSE06 on two of the defect's structures and on the perfect cell, with the atoms held. Those are the states that were stable in r²SCAN or might become so, with any other spin that lay lowest in PBEsol but that neither of the two could hold, and the hybrid hasn't tested any other charge. The valence-band top is the perfect cell's highest level, moved by r²SCAN's step from its k-point to the true top, and the gap of 2.6 eV is HSE06's by our DFT code. These values leave out spin–orbit coupling, which hardly changes the ground state's gap.", "As the Fermi level rises through the gap, the defect's charge goes from +1 to 0. (+1/0) is shallow: no deeper state of its electron was found, and a hydrogen-like model with a calculated band mass of 0.21 free-electron masses binds it by under 0.01 eV. No negative state was found to be stable in the gap.", "Counting from the valence-band top, the study from r²SCAN's energies, in the same gap, has (+1/0) shallow, under 0.01 eV from the conduction-band bottom by a hydrogen-like model.", "At a charge of +1, it has 6 O at 1.93 Å, where Sb had 6 O at 1.99 Å.", "In HSE06 some of the charge is in a band at a charge of 0, so that state is left out.", "Where W has a partly filled d or f shell, its levels are less sure, since its structures and spins come from semilocal functionals, and a hybrid too can misplace such a shell. At a charge of −1 the extra electrons spread widely from each of the search's usual starting structures that settled in PBEsol, whose conduction band lies too low. So three distorted starting structures were relaxed again at a k-point where that band lies 1.40 eV higher. None gave a settled structure with those electrons localised in the gap. A DX centre isn't ruled out.", "These further numbers aren't settled. A state at a charge of 0 isn't counted, since some of the charge is in a band. If it is counted, then by HSE06's own states, at +1 and 0, (+1/0) lies 1.07 eV inside the conduction band. The energy of so spread an electron depends on the cell. At its one k-point, the perfect crystal's lowest empty level lies 1.14 eV above the conduction-band bottom, and the electron gains up to 0.15 eV by exchange with itself.", "A shallow level's depth isn't the hybrid's own, since the model takes its mass and permittivity from the study in r²SCAN. HSE06 often makes so wide a gap too narrow, by a few tenths of an eV or, in the widest, by over 2 eV, so levels may lie further from one edge or both than is given, and one just inside the true gap may be missed."]}, "run_times": {"this_property": ["Our DFT code, HSE06 single point (10 atoms, 4×4×4 k-mesh): 19 s on 16 vCPUs (AMD EPYC).", "Our DFT code, r²SCAN single point with band energies (10 atoms, 5×5×5 k-mesh, bands at 4 k-points): 6 s on 4 vCPUs (AMD EPYC).", "Our DFT code, r²SCAN DFPT Γ-point phonons, permittivity and Born charges with their ground state (10 atoms, 5×5×5 k-mesh, further k-points of its own for the field's response): 25 s on 16 vCPUs (AMD EPYC).", "pydefect, finite-size charge corrections, 10 runs: 1 to 3 s each on 4 vCPUs (AMD EPYC), summing to 20 s.", "Its runs, timed or not, include those on the perfect crystal, and the semilocal search for the defect's structures."]}}